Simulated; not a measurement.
{"title": "SiH₂Cl₂(g) → SiH₂Cl* + Cl*, at the two atoms of one dimer (bare Si and bare P) on otherwise H-covered Si(001)-2×1", "sort": "dissociative adsorption", "process": "epitaxy on Si from the vapour, or its doping, pretreatment or contamination", "equation": "SiH₂Cl₂(g) → SiH₂Cl* + Cl*", "surface": "H-covered Si(001)-2×1: rows of dimers, eight to a cell. Each dangling bond bears H, except at the reacting site. The site is the two atoms of one dimer (Si and P), which are bare. What it costs to uncover a site isn't counted. In the equation, * marks a group on the surface.", "molecules": ["dichlorosilane"], "series": [{"series": "dissociative adsorption, as the site's atoms change (reaction: SiH₂Cl₂(g) → SiH₂Cl* + Cl*; crystal: Si; face: (001)-2×1; cover of the other sites: H; site: the two atoms of one dimer)", "what_changes": "the site's atoms", "here": "at the two atoms of one dimer (bare Si and bare P)"}, {"series": "dissociative adsorption, as the reaction changes (crystal: Si; face: (001)-2×1; cover of the other sites: H; at the two atoms of one dimer (bare Si and bare P))", "what_changes": "the reaction", "here": "SiH₂Cl₂(g) → SiH₂Cl* + Cl*"}], "method": {"slab": "The slab has 7 atomic layers, and was built at the bulk's r²SCAN+rVV10 lattice constants. Its lowest two layers are held, as is the underside's ending of H. The top's reconstruction and cover were chosen, and weren't tested against others. For this record DFT relaxed all but the 64 held atoms of the slab's 158 (Si₁₁₁PH₄₆), in a periodic cell of 15.37 by 15.37 Å at 90° (2.36 nm²) that is 27.5 Å high.", "dft": "Plane-wave PAW DFT in our DFT code, with a cutoff of 510 eV (around which the plane waves fade out), the single k-point (0.25, 0.25), Gaussian smearing of 0.02 eV and a dipole correction. Each gas is one molecule in a box, at the same cutoff. Structures were converged on r²SCAN+rVV10's own forces, to 0.03 eV/Å unless a doubt says otherwise, by our optimiser, in which a learned potential only chooses the next point. Each energy is then a single point with a search for lower electronic states, magnetic ones included. The values in HSE06-D3(BJ), rev-vdW-DF2 and RPBE are such single points on r²SCAN+rVV10's structures, and not those methods' own minima or saddles. RPBE has no dispersion term, so can put a state that dispersion binds, as it does a large adsorbed molecule, far too high.", "search": "Paths were searched with the potential PET-MAD (PET-MAD-S 1.6, learned from r²SCAN without spin), with D3(BJ) added. From 2 choices of reacting atoms it relaxed 110 poses with the bonds half made, tried to climb from 17 of them to saddles, and drove the bonds from 10 other starts, and found 11 paths, repeats included. The choices were of these sorts: SiH₂Cl goes to the Si atom and Cl to the P atom; SiH₂Cl goes to the P atom and Cl to the Si atom. One of the lowest paths was then tried in DFT. Each saddle has a negative curvature in DFT, and was followed down on both sides. A lower path, or another reaction altogether, may exist. Any barrier between the gas and the path's start wasn't searched for in DFT.", "clusters": "A value “on a cluster” is the slab's in HSE06-D3(BJ), plus the named method's less HSE06-D3(BJ)'s on H14Cl2PSi9, which is cut from each structure around the reacting atoms, with H on its 12 cut bonds. A gas is its own cluster. Those runs are our DFT code's, all-electron and scalar-relativistic, with the functionals in x2c-TZVPPall with added diffuse functions, and with no counterpoise correction. CCSD(T) is on restricted Hartree–Fock orbitals, with a frozen core and frozen natural orbitals, in x2c-TZVPPall, and MP2 adds the step to x2c-QZVPPall with diffuse functions, without extrapolating. Whatever the cluster leaves out, such as most of a molecule's binding by dispersion, stays the hybrid's.", "zero_point_terms": "They are harmonic, from the vibrations of 11 atoms at and around the reacting bonds, with all the others held. Each is for r²SCAN+rVV10's own states, and needn't suit a method whose value is between others.", "warnings": "The optimiser's points go through the program's interface for dynamics, which can warn of a trajectory's energy whenever the search jumps to an unrelated structure. A real change of electronic state at a given structure shows against its single point, and is then listed as a doubt."}, "known_errors": ["This sort of step missed our check against measurements. Against 3 measured activation energies of hydrides' and HCl's sticking on Si(001) and Ge(001), with zero-point terms added and the lowest of our mechanisms for each, r²SCAN+rVV10 was off by 0.33 eV on average (98% of their mean size), and too low in each. On the same structures the error was 0.26 eV (77%) in HSE06-D3(BJ), 0.21 eV (62%) in rev-vdW-DF2, 0.19 eV (57%) in RPBE. An apparent activation energy of sticking is only a rough measure of the saddle's energy from the gas.", "In 94 random steps of this kind, a second search with two to four times the tries found a path more than 0.1 eV lower, or one with no barrier, in 6, where barriers averaged 1.0 eV. Six slower ones hadn't ended, and neither search can find a mechanism that wasn't among its routes.", "On our structures, mostly of non-metals, VASP's single points repeated 133 of r²SCAN+rVV10's barriers to 0.008 eV on average (1% of their mean size), and 159 reaction energies to 0.012 eV (1%). A finer k-mesh moved such values by under 0.01 eV on average (under 1%), and by 0.17 eV at most.", "Energies are electronic ones, extrapolated to no smearing, with no zero-point, thermal or entropy terms and no spin–orbit coupling. They hold for this slab and coverage, and the slab's size wasn't varied for this case."], "doubts": ["Some of these results are doubtful; see the notes after them."], "reacting_bonds": {"site_and_mechanism": "SiH₂Cl goes to the P atom and Cl to the Si atom", "bonds_to_form": ["Si159–P12", "Cl160–Si11"], "bonds_to_break": ["Si159–Cl160"]}, "outcome": "One saddle was found on the path.", "values": [{"quantity": "barrier", "definition": "The energy of the saddle less that of the path's start.", "eV": {"r²SCAN+rVV10": 1.04, "CCSD(T) on a cluster": null, "HSE06-D3(BJ)": 0.99, "rev-vdW-DF2": 0.94, "RPBE": 1.1, "ωB97M-V on a cluster": null}, "agreement": "The slab's 3 methods with dispersion span 0.10 eV, or 10% of r²SCAN+rVV10's value.", "zero_point_term_to_add_eV": {"r²SCAN+rVV10": -0.02}}, {"quantity": "saddle's energy from the gas", "definition": "The energy of the saddle less that of the reactants apart. It's negative where the saddle lies below the gas's level.", "eV": {"r²SCAN+rVV10": 0.7, "CCSD(T) on a cluster": null, "HSE06-D3(BJ)": 0.49, "rev-vdW-DF2": 0.6, "RPBE": 1.29, "ωB97M-V on a cluster": null}, "agreement": "The slab's 3 methods with dispersion agree on the sign, and span 0.21 eV, or 30% of r²SCAN+rVV10's value. RPBE, without dispersion, has the same sign as r²SCAN+rVV10.", "zero_point_term_to_add_eV": {"r²SCAN+rVV10": -0.01}}, {"quantity": "reverse barrier", "definition": "The energy of the saddle less that of the path's end.", "eV": {"r²SCAN+rVV10": 1.4, "CCSD(T) on a cluster": null, "HSE06-D3(BJ)": 1.45, "rev-vdW-DF2": 1.31, "RPBE": 1.19, "ωB97M-V on a cluster": null}, "agreement": "The slab's 3 methods with dispersion span 0.14 eV, or 10% of r²SCAN+rVV10's value.", "zero_point_term_to_add_eV": {"r²SCAN+rVV10": -0.03}}, {"quantity": "largest rise", "definition": "Each method's own largest rise from one state to a later one, between the reactants and the products, among the states that it calculated. In r²SCAN+rVV10 it's from the path's start to the saddle.", "eV": {"r²SCAN+rVV10": 1.04, "CCSD(T) on a cluster": null, "HSE06-D3(BJ)": 0.99, "rev-vdW-DF2": 0.94, "RPBE": 1.29, "ωB97M-V on a cluster": null}, "agreement": "The slab's 3 methods with dispersion span 0.10 eV, or 10% of r²SCAN+rVV10's value.", "zero_point_term_to_add_eV": {"r²SCAN+rVV10": -0.02}}, {"quantity": "adsorption energy", "definition": "The energy of the path's start less that of the reactants apart. It's negative where the gas binds, before it reacts. Only places near the reacting sites were searched.", "eV": {"r²SCAN+rVV10": -0.34, "CCSD(T) on a cluster": -0.44, "HSE06-D3(BJ)": -0.5, "rev-vdW-DF2": -0.35, "RPBE": 0.2, "ωB97M-V on a cluster": -0.45}, "agreement": "The slab's 3 methods with dispersion agree on the sign, and span 0.16 eV, or 47% of r²SCAN+rVV10's value. RPBE, without dispersion, has the opposite sign to r²SCAN+rVV10.", "zero_point_term_to_add_eV": {"r²SCAN+rVV10": 0.02}}, {"quantity": "reaction energy", "definition": "The energy of the path's end less that of the reactants apart. It's negative where the step releases energy. The product is the minimum in which this path ends, and may not be the lowest.", "eV": {"r²SCAN+rVV10": -0.7, "CCSD(T) on a cluster": null, "HSE06-D3(BJ)": -0.96, "rev-vdW-DF2": -0.71, "RPBE": 0.1, "ωB97M-V on a cluster": null}, "agreement": "The slab's 3 methods with dispersion agree on the sign, and span 0.26 eV, or 37% of r²SCAN+rVV10's value. RPBE, without dispersion, has the opposite sign to r²SCAN+rVV10.", "zero_point_term_to_add_eV": {"r²SCAN+rVV10": 0.02}}], "rate_constants": {"about": "log₁₀ of rates in s⁻¹ over one saddle at one site, by harmonic transition-state theory. Each takes its method's energies, and r²SCAN+rVV10's quantum vibrations of the atoms that the zero-point terms cover, with those under 50 cm⁻¹ raised to that. The spread is that of the methods with dispersion. It isn't the whole error, since tunnelling, other paths, anharmonic motion and the other atoms' entropy are left out. None is given where a barrier is too low for the theory, or from a molecule that the method binds by under 3kT. They haven't been checked against measurements, and aren't rates of growth or etching.", "tables": [{"of": "From the gas over the saddle. It's for a free site and an ideal gas at 1 Torr, and holds while adsorbed molecules mostly desorb again. None is given where they would mostly fill the site.", "rates": [{"celsius": 400, "log10_per_second": {"r²SCAN+rVV10": -4.2, "HSE06-D3(BJ)": -2.6, "rev-vdW-DF2": -3.4, "RPBE": -8.7}, "spread_in_decades": 1.6}, {"celsius": 600, "log10_per_second": {"r²SCAN+rVV10": -2.8, "HSE06-D3(BJ)": -1.6, "rev-vdW-DF2": -2.2, "RPBE": -6.2}, "spread_in_decades": 1.2}, {"celsius": 800, "log10_per_second": {"r²SCAN+rVV10": -1.9, "HSE06-D3(BJ)": -0.9, "rev-vdW-DF2": -1.4, "RPBE": -4.7}, "spread_in_decades": 1.0}, {"celsius": 1000, "log10_per_second": {"r²SCAN+rVV10": -1.2, "HSE06-D3(BJ)": -0.4, "rev-vdW-DF2": -0.8, "RPBE": -3.6}, "spread_in_decades": 0.8}]}, {"of": "From the path's start over the saddle. The molecule can desorb instead, so this doesn't rank gases by how readily they react.", "rates": [{"celsius": 400, "log10_per_second": {"r²SCAN+rVV10": 4.5, "HSE06-D3(BJ)": 4.9, "rev-vdW-DF2": 5.2, "RPBE": null}, "spread_in_decades": 0.7}, {"celsius": 600, "log10_per_second": {"r²SCAN+rVV10": 6.2, "HSE06-D3(BJ)": 6.6, "rev-vdW-DF2": 6.8, "RPBE": null}, "spread_in_decades": 0.6}, {"celsius": 800, "log10_per_second": {"r²SCAN+rVV10": 7.3, "HSE06-D3(BJ)": 7.6, "rev-vdW-DF2": 7.8, "RPBE": null}, "spread_in_decades": 0.5}, {"celsius": 1000, "log10_per_second": {"r²SCAN+rVV10": null, "HSE06-D3(BJ)": 8.3, "rev-vdW-DF2": 8.5, "RPBE": null}}]}, {"of": "Backwards from the path's end over the saddle.", "rates": [{"celsius": 400, "log10_per_second": {"r²SCAN+rVV10": 2.3, "HSE06-D3(BJ)": 2.0, "rev-vdW-DF2": 3.0, "RPBE": 3.9}, "spread_in_decades": 1.0}, {"celsius": 600, "log10_per_second": {"r²SCAN+rVV10": 4.7, "HSE06-D3(BJ)": 4.5, "rev-vdW-DF2": 5.3, "RPBE": 5.9}, "spread_in_decades": 0.8}, {"celsius": 800, "log10_per_second": {"r²SCAN+rVV10": 6.2, "HSE06-D3(BJ)": 6.0, "rev-vdW-DF2": 6.7, "RPBE": 7.2}, "spread_in_decades": 0.7}, {"celsius": 1000, "log10_per_second": {"r²SCAN+rVV10": 7.3, "HSE06-D3(BJ)": 7.1, "rev-vdW-DF2": 7.6, "RPBE": 8.1}, "spread_in_decades": 0.5}]}]}, "notes": ["CCSD(T) on a cluster gave no energy for the saddle and the path's end. A closed shell or a doublet on the cluster can't stand for the slab's spin.", "HSE06-D3(BJ)'s values, and those on a cluster that build on them, are less sure, since the program warned of the saddle and the path's end (gap may close).", "ωB97M-V on a cluster gave no energy for the saddle and the path's end. A closed shell or a doublet on the cluster can't stand for the slab's spin."], "states": {"about": "All of these are r²SCAN+rVV10's, unless a key names another method. An atom's number is its place in the cell, and a bonded neighbour is any atom within about 1.3 times the sum of the covalent radii, which at a saddle can be a mere contact. Energies count from the surface before the step, with any arriving gas far away. An imaginary wavenumber is from DFT's curvature along a direction that the optimiser's model gave, so its size is a lower limit. Stiff vibrations are the harmonic ones above 1300 cm⁻¹, of the atoms around the reacting bonds alone. Bader's charges are left out where their basins were doubtful, and on a slab with covalent bonds between like atoms, where their signs can mislead. Löwdin's are on another scale, and are too positive by the electrons that their orbitals miss, as their mean shows. Atoms' moments are Hirshfeld's. A slab's gap and edges are those of the whole thin slab at its k-points, surface states and underside included, so they aren't the material's own. Those points omit Γ, so they can overstate even the slab's gap, and serve only to compare states. Where a molecule has no bound empty level, its LUMO is a state of its box. The dipole is the whole cell's, and is positive where its positive end is on top.", "in_order": [{"state": "the surface before the step", "is": "a minimum", "bonded_neighbours_Å": {"Si11": "P12 2.32, Si23 2.35, Si27 2.35", "P12": "Si28 2.31, Si24 2.31, Si11 2.32"}, "loewdin_charges_e": {"Si11": 0.12, "P12": -0.17, "mean of all atoms": 0.04}, "moments_muB": {"cell": 1.0, "Si11": 0.58}, "gap_eV": {"r²SCAN+rVV10": 1.22, "HSE06-D3(BJ)": 1.53}, "band_edges_from_the_vacuum_eV": {"r²SCAN+rVV10": {"highest_filled": -5.05, "lowest_empty": -3.83}, "HSE06-D3(BJ)": {"highest_filled": -5.22, "lowest_empty": -3.69}}, "dipole_e_Å": 0.13}, {"state": "the arriving gas", "is": "a molecule of SiH₂Cl₂", "lengths_Å": {"Si159–Cl160": 2.04}, "stiff_vibrations_per_cm": [2268, 2280], "bonded_neighbours_Å": {"Si159": "H162 1.47, H163 1.47, Cl160 2.04, Cl161 2.04", "Cl160": "Si159 2.04"}, "loewdin_charges_e": {"Si159": 0.97, "Cl160": -0.24, "mean of all atoms": 0.07}, "homo_lumo_gap_eV": {"r²SCAN+rVV10": 7.38, "HSE06-D3(BJ)": 8.03}}, {"state": "the path's start", "is": "a minimum", "energy_eV": -0.34, "lengths_Å": {"Si159–P12": 3.56, "Cl160–Si11": 4.8, "Si159–Cl160": 2.04}, "stiff_vibrations_per_cm": [2241, 2279], "bonded_neighbours_Å": {"Si11": "P12 2.32, Si23 2.35, Si27 2.35", "P12": "Si24 2.31, Si28 2.31, Si11 2.32", "Si159": "H162 1.47, H163 1.48, Cl160 2.04, Cl161 2.05", "Cl160": "Si159 2.04"}, "loewdin_charges_e": {"Si11": 0.13, "P12": -0.18, "Si159": 0.92, "Cl160": -0.23, "mean of all atoms": 0.04}, "moments_muB": {"cell": 1.0, "Si11": 0.59}, "gap_eV": {"r²SCAN+rVV10": 1.22, "HSE06-D3(BJ)": 1.54}, "dipole_e_Å": -0.08}, {"state": "the saddle", "is": "a saddle", "energy_eV": 0.7, "lengths_Å": {"Si159–P12": 2.47, "Cl160–Si11": 2.3, "Si159–Cl160": 2.39}, "angles_deg": {"Cl160–Si159–P12": 80, "Si159–Cl160–Si11": 98}, "imaginary_wavenumber_per_cm": 143, "stiff_vibrations_per_cm": [2196, 2240], "bonded_neighbours_Å": {"Si11": "P12 2.27, Cl160 2.30, Si23 2.31, Si27 2.31", "P12": "Si11 2.27, Si24 2.31, Si28 2.31, Si159 2.47", "Si159": "H163 1.48, H162 1.48, Cl161 2.11, Cl160 2.39, P12 2.47", "Cl160": "Si11 2.30, Si159 2.39"}, "loewdin_charges_e": {"Si11": 0.34, "P12": -0.07, "Si159": 0.79, "Cl160": -0.13, "mean of all atoms": 0.04}, "moments_muB": {"cell": 1.0}, "gap_eV": {"r²SCAN+rVV10": 0.18, "HSE06-D3(BJ)": 0.36}, "dipole_e_Å": -0.07}, {"state": "the path's end", "is": "a minimum", "energy_eV": -0.7, "lengths_Å": {"Si159–P12": 2.25, "Cl160–Si11": 2.08, "Si159–Cl160": 3.8}, "stiff_vibrations_per_cm": [2218, 2257], "bonded_neighbours_Å": {"Si11": "Cl160 2.08, Si23 2.34, Si27 2.34, P12 2.34", "P12": "Si159 2.25, Si28 2.32, Si24 2.33, Si11 2.34", "Si159": "H163 1.48, H162 1.48, Cl161 2.05, P12 2.25", "Cl160": "Si11 2.08"}, "loewdin_charges_e": {"Si11": 0.44, "P12": -0.05, "Si159": 0.73, "Cl160": -0.24, "mean of all atoms": 0.04}, "moments_muB": {"cell": 1.0}, "gap_eV": {"r²SCAN+rVV10": 0.18, "HSE06-D3(BJ)": 0.37}, "dipole_e_Å": 0.19}]}, "structures": {"about": "Positions in Å of the reacting groups and the atoms that hold them, with the vacuum along +z. The slab is periodic in its plane, so two bonded atoms may be printed a cell apart. The minima and saddles are r²SCAN+rVV10's.", "the path's start": "Si11 8.57 7.69 14.88; P12 10.89 7.68 15.03; Si23 7.82 5.76 13.76; Si24 11.38 5.83 13.74; Si27 7.82 9.62 13.77; Si28 11.38 9.54 13.75; Si159 13.08 8.75 17.62; Cl160 11.31 9.28 18.48; Cl161 14.61 9.42 18.81; H162 13.17 7.28 17.54; H163 13.22 9.42 16.32", "the saddle": "Si11 8.55 7.69 14.63; P12 10.82 7.69 14.78; Si23 7.80 5.70 13.73; Si24 11.40 5.73 13.70; Si27 7.80 9.68 13.73; Si28 11.40 9.65 13.71; Si159 10.93 7.68 17.25; Cl160 8.56 7.69 16.93; Cl161 10.46 7.65 19.31; H162 11.68 6.41 17.20; H163 11.63 8.98 17.21", "the path's end": "Si11 8.45 7.69 14.84; P12 10.79 7.70 14.71; Si23 7.82 5.72 13.74; Si24 11.41 5.68 13.72; Si27 7.81 9.65 13.74; Si28 11.39 9.69 13.67; Si159 11.74 8.10 16.71; Cl160 7.96 7.68 16.86; Cl161 12.09 6.39 17.76; H162 13.03 8.75 16.40; H163 10.85 8.99 17.49"}, "notes_on_the_results": {"doubts": ["One of the potential's lowest adsorbed complexes reacted as DFT relaxed it, by this step or another, so there may be a way with no barrier, or a deeper well before the saddle."]}, "run_times": ["relaxations with the learned potential PET-MAD and D3(BJ) (158 atoms): 40 s on 8 vCPUs (AMD EPYC).", "search for the step's paths with the learned potential PET-MAD and D3(BJ) (163 atoms): 2,442 s on 16 vCPUs (Intel Xeon).", "r²SCAN+rVV10 relaxation in our DFT code, with the learned potential PET-MAD choosing the steps, 2 runs (158 to 163 atoms): 198 to 330 s each on 16 vCPUs (AMD EPYC).", "r²SCAN+rVV10 single point in our DFT code, with a search for lower electronic states, 5 runs (158 to 163 atoms): 161 to 207 s each on 16 vCPUs (AMD EPYC).", "r²SCAN+rVV10 relaxation of a molecule in our DFT code, with the learned potential PET-MAD choosing the steps (5 atoms): 17 s on 8 vCPUs (AMD EPYC).", "r²SCAN+rVV10 single point of a molecule in our DFT code, with a search for lower electronic states (5 atoms): 21 s on 8 vCPUs (AMD EPYC).", "r²SCAN+rVV10 search for saddles and their ends in our DFT code, with the learned potential PET-MAD choosing the steps (163 atoms): 3,331 s on 16 vCPUs (AMD EPYC).", "rev-vdW-DF2 single point of a molecule in our DFT code, with a search for lower electronic states (5 atoms): 11 s on 8 vCPUs (AMD EPYC).", "RPBE single point of a molecule in our DFT code, with a search for lower electronic states (5 atoms): 7 s on 8 vCPUs (AMD EPYC).", "HSE06-D3(BJ) single point of a molecule in our DFT code, with a search for lower electronic states (5 atoms): 16 s on 8 vCPUs (AMD EPYC).", "rev-vdW-DF2 single point in our DFT code, with a search for lower electronic states (158 atoms): 110 s on 16 vCPUs (AMD EPYC).", "RPBE single point in our DFT code, with a search for lower electronic states (158 atoms): 72 s on 16 vCPUs (AMD EPYC).", "HSE06-D3(BJ) single point in our DFT code, with a search for lower electronic states (158 atoms): 18 s on one H200.", "rev-vdW-DF2 single points on 3 structures in our DFT code, with a search for lower electronic states (163 atoms): 406 s on 16 vCPUs (AMD EPYC).", "RPBE single points on 3 structures in our DFT code, with a search for lower electronic states (163 atoms): 301 s on 16 vCPUs (AMD EPYC).", "HSE06-D3(BJ) single points on 3 structures in our DFT code, with a search for lower electronic states (163 atoms): 59 s on one H200.", "r²SCAN+rVV10 force constants by finite differences in our DFT code, 4 runs (158 to 163 atoms): 758 to 1,756 s each on 16 vCPUs (AMD EPYC).", "r²SCAN+rVV10 force constants by finite differences in our DFT code (5 atoms): 58 s on 8 vCPUs (AMD EPYC).", "single points of a molecule or a capped cluster in HSE06-D3(BJ), ωB97M-V, r²SCAN+rVV10, in a triple-zeta basis, in our DFT code, 3 runs (5 to 26 atoms): 3 to 64 s each on 8 vCPUs (AMD EPYC).", "CCSD(T) of a molecule or a capped cluster in a triple-zeta basis, with MP2 in a quadruple-zeta one, in our DFT code, 2 runs (21 to 26 atoms): 281 to 555 s each on 32 vCPUs (AMD EPYC).", "CCSD(T) of a molecule or a capped cluster in a triple-zeta basis, with MP2 in a quadruple-zeta one, in our DFT code (5 atoms): 5 s on 8 vCPUs (AMD EPYC)."]}